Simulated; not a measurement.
{"title": "Selective deposition: a molecule's loss from a full layer of SiMe₃(NMe₂) [(dimethylamino)trimethylsilane] on bare Ir(111), by heat", "notation": "A star marks what is bound to the surface. Where an atom or a bond is called the face's, it may be the layer's.", "scope": "Only a few sorts of loss were searched, and “the by-product” is whatever leaves the layer. The molecule's going back as it came isn't among them. What a scission leaves on the metal wasn't followed further.", "series": [{"series": "Selective deposition: a molecule's loss from a layer of SiMe₃(NMe₂) [(dimethylamino)trimethylsilane] on each surface, by heat", "what_changes": "the surface"}, {"series": "Selective deposition: a molecule's loss from a layer of each inhibitor on bare Ir(111), by heat", "what_changes": "the inhibitor"}], "method": {"slab": "The slab was cut from the bulk crystal, with 4 atomic layers. The lowest 2 are held at the bulk's places. Its pattern was then repeated in a wider cell. It carries a layer of SiC₅H₁₄N from SiMe₃(NMe₂), held by C–Ir and N–Ir bonds (SiMe₃(NMe₂) → SiC₅H₁₄N* + ½ H₂), with 3 in the cell, or 1.9 per nm². Learned potentials proposed that packing, and it's full by our own criterion. For each sort of loss up to three molecules were tried, from the half that the potential finds better held (or the nearest pairs, for a disulfide), and the easiest is given. A weaker one may go sooner, and the last ones later. For this record DFT relaxed all but the 50 held atoms of the slab's 163 (Ir₁₀₀Si₃C₁₅H₄₂N₃), in a periodic cell of 13.55 by 13.55 Å at 120° (1.59 nm²) that is 27.5 Å high.", "dft": "Plane-wave PAW DFT, with a cutoff of 570 eV (around which the plane waves fade out), a 2×2 mesh of k-points shifted from Γ by 0.5 and 0.5 of a step, Gaussian smearing of 0.2 eV and a dipole correction. Structures were converged on r²SCAN+rVV10's own forces, to 0.03 eV/Å unless a doubt says otherwise, by our optimiser, in which a learned potential only chooses the next point. Each energy is then a single point with a search for lower electronic states, magnetic ones included. The values in optB88-vdW, rev-vdW-DF2 and RPBE are such single points on r²SCAN+rVV10's structures, and not those methods' own minima or saddles. RPBE has no dispersion term, so can put a state that dispersion binds, as it does a large adsorbed molecule, far too high.", "search_for_reactions": "The sorts of reaction were chosen by rule, from the molecule's groups and the face's sites. Each was searched with the potential PET-MAD (PET-MAD-S 1.6, learned from r²SCAN without spin), with D3(BJ) added, from many conformers at a few sites of each kind, by climbing from half-made bonds and by driving them. DFT followed the likeliest paths of the likeliest sorts, going by their tops and by how firmly their products are held. A product is its own path's, and a lower one may lie at another site. A saddle has a negative curvature in DFT, and was followed down on both sides. No barrier was searched for between the layer and a path's own start. A lower path, or another reaction altogether, may exist.", "warnings": "The optimiser's points go through the program's interface for dynamics, which can warn of a trajectory's energy whenever the search jumps to an unrelated structure. A real change of electronic state at a given structure shows against its single point, and is then listed as a doubt.", "states": "All of these are r²SCAN+rVV10's, unless a key names another method. An atom's number is its place in the cell, and a bonded neighbour is any atom within about 1.3 times the sum of the covalent radii, which at a saddle can be a mere contact. Energies count from the surface before the step, with any arriving gas far away. An imaginary wavenumber is from DFT's curvature along a direction that the optimiser's model gave, so its size is a lower limit. The dipole is the whole cell's, and is positive where its positive end is on top. Lists of vibrations hold the other atoms still, and so can give a smaller imaginary one. Positions are those of the molecule and the atoms that hold it, with the vacuum along +z."}, "known_errors": ["This method's transition states missed our check against measurements: r²SCAN+rVV10 put 18 of 19, mostly of small molecules on silicon and metals, lower against the gas than experiments do, and was off by 0.38 eV on average (76% of their mean size, or 3.7 decades in a rate at 250 °C), and rev-vdW-DF2 by 0.30 eV (59%). A second check judged r²SCAN+rVV10's mean errors by pass marks that we fixed beforehand. Its measurements are mostly of small molecules, and its desorptions mostly of weakly bound ones, near 200 K. The 55 free-energy barriers to desorption from metals were 22% off, mostly too high, which passes, but is no better than guessing one value for all (rev-vdW-DF2 was 30% off, mostly too low, and misses). Without Au and Ag r²SCAN+rVV10's error is 32%, which would miss. The 31 on bare oxides and graphite were 18% off, which passes (rev-vdW-DF2 was 29% off, and misses). The 20 prefactors of desorption were 1.5 decades off, mostly too high, which only just passes, but is no better than guessing one value for all. The 16 free-energy barriers to a first reaction on metals were 26% off, mostly too low, which misses (rev-vdW-DF2 was 26% off, mostly too low, and misses). The 14 free-energy barriers to a layer's decomposition on metals were 51% off, mostly too high, which misses, and is no better than guessing one value for all (rev-vdW-DF2 was 50% off, and misses). The worst was four times too high, in a perfect layer that left its fragments no free site, and 3 more layers gave no value. The 10 chances that a precursor reacts at a collision were 4.2 decades off, too high in 8, which misses, and is no better than guessing one value for all (rev-vdW-DF2 was 4.0 decades off, too high in 8, and misses). About half of those references are our estimates from the dose that saturates a face, whereas the calculation is for its best site. The 12 chances that H₂ or CH₄ reacts at a collision with a metal were 1.6 decades off, too high in 12, which passes (rev-vdW-DF2 was 1.0 decades off, too high in 10, and passes). The 43 full layers' densities were 27% off, which misses. On metals the outcome was right for 42 of 43 molecules that react on heating, and 18 of 27 that leave whole, which misses. Another 5 of its slowest cases hadn't ended. No rate was checked for a precursor of Mo, Ru or Hf, on a native oxide, or for any precursor on a layer.", "Outside the rates, energies are electronic ones, extrapolated to no smearing, with no zero-point, thermal or entropy terms and no spin–orbit coupling. They hold for this slab and coverage, and the slab's size wasn't varied for this case.", "The layer is one small, perfect patch, and its neighbours' rearranging adds noise to every energy. A molecule beside a gap, a step or an earlier loss may go much sooner. One that has made further bonds to the face or to its neighbours, which this layer leaves out, may go much later.", "These are calculated steps on ideal slabs, and no forecast of whether or where a film grows, even where the methods agree. A rule that we built on such steps called 22 of 50 published cases of selective deposition rightly (44%), where always saying “no selectivity” gets 25."], "doubts": ["Only the scission of one of each molecule's Si–C bonds was searched. Its other bonds may part far sooner.", "Some of these results are doubtful; see the notes after them."], "reactions": [{"sort": "Si–C scission, with which other bonds in the layer change too", "equation": "SiC₅H₁₄N* → SiC₄H₁₂N* + CH* + H*", "reacting_bonds": {"where_the_path's_search_began": "with the Si brought to an Ir atom bonded to nine Ir, for the second molecule that was tried", "bonds_to_break": ["Si122–C123"], "pairs_that_the_search_drew_together": ["Si122–Ir78"], "bonds_free_to_break_or_stay": ["N135–Ir81"]}, "outcome": "One saddle was found on the path.", "doubts": ["Some of these results are doubtful; see the notes after them."], "values": [{"quantity": "energy of the highest saddle, from the surface before it", "eV": {"r²SCAN+rVV10": 0.43, "optB88-vdW": 0.57, "rev-vdW-DF2": 0.45, "RPBE": 0.58}, "agreement": "The slab's 3 methods with dispersion agree on the sign, and span 0.14 eV, or 33% of r²SCAN+rVV10's value. RPBE, without dispersion, has the same sign as r²SCAN+rVV10."}, {"quantity": "reaction energy with all the products on the surface, from the surface before it", "eV": {"r²SCAN+rVV10": -1.08, "optB88-vdW": -0.75, "rev-vdW-DF2": -0.91, "RPBE": -0.66}, "agreement": "The slab's 3 methods with dispersion agree on the sign, and span 0.33 eV, or 31% of r²SCAN+rVV10's value. RPBE, without dispersion, has the same sign as r²SCAN+rVV10."}], "states": [{"state": "the path's start", "is": "a minimum", "energy_eV": 0.0, "lengths_Å": {"Si122–C123": 1.84, "Si122–Ir78": 3.64, "N135–Ir81": 2.28}}, {"state": "the saddle", "is": "a saddle", "energy_eV": 0.43, "lengths_Å": {"Si122–C123": 1.96, "Si122–Ir78": 3.66, "N135–Ir81": 2.24}, "imaginary_wavenumber_per_cm": 130, "bonded_neighbours_Å": {"Ir78": "9 Ir at 2.66 to 2.73", "Ir81": "N135 2.24, 9 Ir at 2.69 to 2.77", "Si122": "N135 1.87, C126 1.87, C130 1.89, C123 1.96, Ir95 2.70", "C123": "H124 1.10, H125 1.11, Si122 1.96, Ir95 2.10, Ir96 2.38", "N135": "C134 1.48, C136 1.48, Si122 1.87, Ir81 2.24"}, "bader_charges_e": {"Ir78": -0.1, "Ir81": 0.12, "Si122": 2.87, "C123": -0.92, "N135": -1.33}, "work_function_eV": 3.48, "dipole_e_Å": 1.91, "other_bonds_since_the_reactants": "Ir95–Si122 and Ir96–C123 formed"}, {"state": "the path's end", "is": "a minimum", "energy_eV": -1.08, "lengths_Å": {"Si122–C123": 2.91, "Si122–Ir78": 3.13, "N135–Ir81": 2.21}, "bonded_neighbours_Å": {"Ir78": "9 Ir at 2.67 to 2.76", "Ir81": "N135 2.21, 9 Ir at 2.70 to 2.77", "Si122": "N135 1.85, C126 1.89, C130 1.89, Ir95 2.34", "C123": "H125 1.08, Ir96 1.97, Ir92 2.02, Ir95 2.02", "N135": "C136 1.47, C134 1.48, Si122 1.85, Ir81 2.21"}, "bader_charges_e": {"Ir78": -0.1, "Ir81": 0.11, "Si122": 2.72, "C123": -0.4, "N135": -1.34}, "work_function_eV": 3.52, "dipole_e_Å": 1.86, "other_bonds_since_the_reactants": "Ir92–C123, Ir92–H124, Ir95–Si122 and Ir96–C123 formed, and C123–H124 parted"}], "vibrations_at_its_top": {"method": "r²SCAN+rVV10, harmonic, with imaginary wavenumbers written as negative", "moving_atoms": "C2H5IrSi", "zero_point_energy_less_the_reactants_eV": -0.05, "wavenumbers_per_cm": [3109, 3079, 3005, 2965, 2872, 1453, 1450, 1314, 1256, 895, 817, 780, 737, 707, 655, 536, 514, 466, 336, 285, 227, 201, 151, 140, 124, 80, -118]}, "positions_Å": {"the saddle": "Ir78 2.69 6.26 12.55; Ir81 5.42 6.27 12.69; Ir95 4.07 8.60 12.66; Ir96 5.44 10.94 12.59; Si122 4.30 8.06 15.30; C123 4.37 9.78 14.37; H124 3.53 10.34 14.81; H125 5.33 10.20 14.72; C126 2.56 7.54 15.76; C130 5.01 8.64 16.95; C134 6.71 6.71 15.46; N135 5.34 6.55 14.91; C136 4.76 5.35 15.57", "the path's end": "Ir78 2.68 6.25 12.56; Ir81 5.44 6.23 12.69; Ir92 2.65 10.96 12.74; Ir95 4.06 8.55 12.88; Ir96 5.44 10.94 12.62; Si122 4.14 7.57 15.00; C123 4.12 10.28 13.93; H125 4.16 10.45 15.00; C126 2.59 6.77 15.74; C130 4.70 8.64 16.46; C134 6.73 6.68 15.46; N135 5.43 6.26 14.90; C136 5.08 4.97 15.51"}, "notes_on_the_results": {"doubts": ["By the path's end, C123–H124 parted too. The energies include that."]}}], "rates": {"about": "Rates are by transition-state theory, from each named method's energies on r²SCAN+rVV10's structures, with a value for each temperature. The spread is the range of the methods' logarithms. rev-vdW-DF2 and optB88-vdW are close kin, so their agreement shows little. Gases are ideal, with their translation, rigid rotation, symmetry number and spin. Calculated vibrations are r²SCAN+rVV10's harmonic ones, of the whole molecule and of the surface's light atoms that it engages. A small imaginary one counts as real, and any under 50 cm⁻¹ is raised to that. Estimated vibrations come from a rule of ours, which turns a gas's rigid motions into soft vibrations and is fitted to calculated ones, so their prefactors are only typical ones. On 919 calculated states, most of them outside that fit, it misses the free energy's thermal part by 12% on average (about 13-fold in a rate at 280 °C), and by far more with bulky ligands, so it's shifted to match a like calculated state where there is one. “At once” marks a constant over kT/h, about 10¹³ s⁻¹, where this theory fails and no spread is given. A reaction's rate is how fast an unreacted site is converted for good, if that were its only reaction. A product can fall back until its by-product leaves, or until a further step uses it up, which is assumed to take a second. Only the time that a site spends unreacted is counted, so a rate can exceed that step's. Tunnelling, other conformers and a weakly bound molecule's free gliding are left out, so the spread isn't the whole error. These are single steps on an ideal face, and not rates of growth.", "celsius": [150, 250, 350, 450], "reactions": [{"equation": "SiC₅H₁₄N* → SiC₄H₁₂N* + CH* + H*", "note": "By r²SCAN+rVV10 at 450 °C its product mostly falls back, so its rate rests on the assumed further step, and would be higher if that is quicker, as when its parts move apart on the metal or one of them desorbs.", "vibrations": "calculated and estimated", "over_its_transition_state": {"log10_prefactor_per_second_at_250_C": 13.0, "arrhenius_activation_energy_eV_at_250_C": {"r²SCAN+rVV10": 0.4, "rev-vdW-DF2": 0.42, "optB88-vdW": 0.54}, "log10_rate_constant_per_second": {"r²SCAN+rVV10": [8.3, 9.2, 9.8, 10.3], "rev-vdW-DF2": [8.0, 9.0, 9.6, 10.1], "optB88-vdW": [6.7, 7.9, 8.7, 9.3], "spread": [1.6, 1.3, 1.1, 1.0]}}, "log10_reverse_rate_constant_per_second": {"r²SCAN+rVV10": [-6.4, -2.6, 0.0, 1.9], "rev-vdW-DF2": [-4.6, -1.1, 1.2, 2.9], "optB88-vdW": [-4.0, -0.7, 1.6, 3.3], "spread": [2.4, 1.9, 1.6, 1.4]}, "log10_rate_of_first_reaching_its_product_per_site_per_second": {"r²SCAN+rVV10": [8.3, 9.2, 9.8, 10.3], "rev-vdW-DF2": [8.0, 9.0, 9.6, 10.1], "optB88-vdW": [6.7, 7.9, 8.7, 9.3], "spread": [1.6, 1.3, 1.1, 1.0]}, "log10_rate_per_site_per_second": {"r²SCAN+rVV10": [8.3, 9.2, 9.5, 8.4], "rev-vdW-DF2": [8.0, 8.9, 8.4, 7.2], "optB88-vdW": [6.7, 7.8, 7.1, 6.0], "spread": [1.6, 1.4, 2.4, 2.4]}}]}, "notes_on_the_results": {"doubts": ["In SiC₅H₁₄N* → SiC₄H₁₂N* + CH* + H* nothing was followed to the gas. Its products lie where the path ended, which may be far above their lowest places. So the molecule may decompose nearly as fast as it crosses that top."]}, "run_times": ["r²SCAN+rVV10 relaxation, with the learned potential PET-MAD choosing the steps (163 atoms): 676 s on 16 vCPUs (Intel Xeon).", "r²SCAN+rVV10 single point, with a search for lower electronic states, 4 runs (163 atoms): 2,428 to 6,109 s each on 16 vCPUs (Intel Xeon).", "search for the step's paths with the learned potential PET-MAD and D3(BJ) (163 atoms): 3,568 s on 32 vCPUs (AMD EPYC).", "r²SCAN+rVV10 search for saddles and their ends in the DFT code, with the learned potential PET-MAD choosing the steps (163 atoms): 7,722 s on 16 vCPUs (Intel Xeon).", "rev-vdW-DF2 single point, with a search for lower electronic states (163 atoms): 3,348 s on 16 vCPUs (Intel Xeon).", "optB88-vdW single point, with a search for lower electronic states (163 atoms): 1,464 s on 16 vCPUs (Intel Xeon).", "RPBE single point, with a search for lower electronic states (163 atoms): 1,493 s on 16 vCPUs (Intel Xeon).", "rev-vdW-DF2 single points on 2 structures in the DFT code, with a search for lower electronic states (163 atoms): 6,043 s on 16 vCPUs (Intel Xeon).", "optB88-vdW single points on 2 structures in the DFT code, with a search for lower electronic states (163 atoms): 5,798 s on 16 vCPUs (Intel Xeon).", "RPBE single points on 2 structures in the DFT code, with a search for lower electronic states (163 atoms): 6,336 s on 16 vCPUs (Intel Xeon).", "r²SCAN+rVV10 force constants by finite differences in the DFT code, 4 runs (163 atoms): 3,612 to 13,860 s each on 16 vCPUs (Intel Xeon)."]}